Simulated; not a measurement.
{"formula": "LaRhPtAl2", "space_group": "P4/nmm", "property": "orbital make-up of the electronic states", "method": {"name": "r²SCAN, with Löwdin's projections of the states", "program": "our DFT code", "known_error": "In our tests on 61 crystals, our DFT code and VASP agreed within 0.05 eV on a centre and 1 point on a share nine times in ten, but another choice of orbitals often changes a share by 10 to 60% of itself, and typically moves a centre by 0.1 eV, or by 0.3 for an early metal's d and 0.7 for a metal's p."}, "notes": ["Our DFT code projects the states on free atoms' orbitals, made orthogonal by Löwdin's method, and our own script averages over energy, so counts and shares are approximate.", "A shell's centre is the mean energy of the middle 80% of its filled states, over all its element's atoms, and its marks are the means around their 10% and 90% points. Its count includes its share of the bonds, so a formally empty shell has one too.", "Energies are from the Fermi level, and states are counted down to −12 eV, or −17 for La 5d and Al 3p. A shell may have gaps between its marks, so its centre is a mean and needn't be a level. Weight in a distant band can pull a mark far out, and the centre too.", "Densities of states are of both spins, and are converged to about 5%, except beside narrow peaks and in dips. Those at the Fermi level are averaged over about 0.1 eV, so beside a steep edge they take in its tail.", "The rest of the states lies in shells that aren't named, such as most elements' outer s, or in no orbital, as between the atoms. Most metals' empty p shells aren't projected on, so their neighbours' counts and shares take in part of that weight.", "The d shell of La is wide enough to take in part of the neighbours' states, so its weight in the filled states and at the Fermi level can be too high.", "The f shell of La is empty in the free atom, so its count is mixed in from other states, and its weight in the filled states and at the Fermi level depends much on the projection.", "These states are calculated without spin–orbit coupling, which would split Pt 5d."], "values": {"filled_shells": {"La 5d": {"electrons_per_atom": 2.0, "centre_eV": -2.74, "lower_mark_eV": -6.2, "upper_mark_eV": -0.3}, "La 4f": {"electrons_per_atom": 0.2, "centre_eV": -2.09, "lower_mark_eV": -4.6, "upper_mark_eV": -0.2}, "Rh 4d": {"electrons_per_atom": 8.5, "centre_eV": -2.76, "lower_mark_eV": -4.4, "upper_mark_eV": -1.6}, "Pt 5d": {"electrons_per_atom": 9.0, "centre_eV": -3.8, "lower_mark_eV": -5.1, "upper_mark_eV": -2.5}, "Al 3p": {"electrons_per_atom": 2.0, "centre_eV": -3.1, "lower_mark_eV": -6.3, "upper_mark_eV": -0.4}}, "states_at_the_fermi_level_per_eV_per_atom": 0.49, "mean_states_per_eV_per_atom_in_ranges_from_the_fermi_level": {"−1.5 to 0 eV": 0.43, "−0.3 to 0 eV": 0.53, "0 to 0.3 eV": 0.51, "0 to 1.5 eV": 0.54}, "shares_at_the_fermi_level_percent": {"Al 3p": 36, "La 5d": 32, "Pt 5d": 9, "Rh 4d": 9, "La 4f": 3, "the rest": 11}, "states_at_the_fermi_level_per_eV_per_atom_of_its_element": {"La 5d": 0.8, "La 4f": 0.075, "Rh 4d": 0.21, "Pt 5d": 0.22, "Al 3p": 0.45}}, "structure": {"origin_choice": 2, "cell": {"a": 4.358, "c": 10.07}, "sites": [["La", "2c", 0.25, 0.25, 0.2398], ["Rh", "2a", 0.75, 0.25, 0], ["Pt", "2c", 0.25, 0.25, 0.633], ["Al", "2b", 0.75, 0.25, 0.5], ["Al", "2c", 0.25, 0.25, 0.8841]], "relaxed_in": "r²SCAN", "starting_structure": "a calculated one from the Open Quantum Materials Database"}, "ground_state": {"method": "r²SCAN", "program": "our DFT code", "energy_above_hull_meV_per_atom": 21, "magnetic_order": "none"}, "notes_on_the_results": {"notes": ["Within 1.5 eV of the Fermi level the density of states, per eV and atom and averaged over about 0.1 eV, is highest (0.74) at +0.70 eV. Within 1.5 eV of the Fermi level it is lowest (0.28) at −1.25 eV."]}, "run_times": {"this_property": ["Our DFT code, r²SCAN single point with density of states (10 atoms, 256 k-points, 1,575-point k-mesh for the density of states): 14 s on 16 vCPUs (AMD EPYC)."]}}